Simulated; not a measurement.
{"formula": "Ti3InC", "space_group": "Pm-3m", "property": "relaxed structure and formation energy", "method": {"name": "r²SCAN", "program": "dft", "known_error": "On alloys and other crystals with few anions or none in our tests, it missed measured formation enthalpies by 0.05 eV per atom and volumes by 1.5% on average."}, "notes": ["A learned potential took the relaxation's first steps, and DFT finished it. No distortion of lower symmetry was looked for, except any that an order of spins or orbitals brings, so the crystal may be unstable against one.", "The hull is built from a list of measured and predicted phases of these elements, in the same method. Most of those were relaxed by a learned potential and then loosely by DFT, which in a few left the potential's cell as it was.", "In our tests the cohesive energies of 22 transition metals missed by 0.4 eV per atom on average, and a compound carries its elements' errors in proportion.", "The states at the Fermi level are averaged over about 0.1 eV.", "The formation energy is relative to ω-Ti (lower in r²SCAN than its usual form), tetragonal In and graphite.", "Our list of phases has no other structure of this formula, so none was compared."], "structure": {"cell": {"a": 4.232}, "sites": [["Ti", "3c", 0, 0.5, 0.5], ["In", "1a", 0, 0, 0], ["C", "1b", 0.5, 0.5, 0.5]], "relaxed_in": "r²SCAN", "before_relaxation": {"source": "a calculated one from the Materials Project", "space_group": "Pm-3m", "cell": {"a": 4.236}, "sites": [["Ti", "3c", 0, 0.5, 0.5], ["In", "1a", 0, 0, 0], ["C", "1b", 0.5, 0.5, 0.5]]}}, "values": {"formation_energy_eV_per_atom": -0.645, "energy_above_hull_meV_per_atom": 0, "cohesive_energy_eV_per_atom": 5.46, "band_gap_eV": 0.0, "states_at_fermi_level_per_eV_per_atom": 0.63, "unenhanced_sommerfeld_coefficient_mJ_per_K2_per_mol_of_atoms": 1.47, "density_g_per_cm3": 5.93, "volume_Å3_per_atom": 15.16, "magnetic_order": "none", "dimensions_of_bonding": 3, "is_polar": false, "nearest_neighbours_Å": {"Ti–C": 2.12, "Ti–In": 2.99}, "neighbours": {"Ti": "2 C at 2.12 Å (180° apart), 8 Ti at 2.99 Å and 4 In at 2.99 Å", "In": "12 Ti at 2.99 Å [cuboctahedron]", "C": "6 Ti at 2.12 Å [CTi₆ octahedron]"}, "lowest_mixture_of_other_formulas": [{"formula": "Ti2InC", "space_group": "P6_3/mmc", "share_of_atoms": 0.8, "formation_energy_eV_per_atom": -0.794, "structure_is_from": "the Materials Project"}, {"formula": "Ti", "share_of_atoms": 0.2}], "energy_above_that_mixture_meV_per_atom": -10}, "notes_on_the_results": {"notes": ["The relaxed crystal is itself among the listed phases, one from the Materials Project, and the Materials Project or the COD lists a sample in its space group.", "No lower state came from starting with parallel or opposed spins."]}, "run_times": {"relaxation_and_ground_state": ["r²SCAN single point, 11 runs: from 2 s (5 atoms, 500 k-points, light settings) to 60 s (10 atoms, 216 k-points, spin-polarised, light settings) on 4 vCPUs, summing to 3.2 min.", "r²SCAN relaxation, 2 runs (5 atoms, 500 k-points, spin-polarised, 4 steps): 17 to 18 s each on 4 vCPUs (AMD EPYC).", "r²SCAN single point with band energies (5 atoms, 9×9×9 k-mesh, bands at 118 k-points): 4 s on 4 vCPUs (AMD EPYC).", "Together these used 15 vCPU-minutes."]}}